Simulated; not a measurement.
{"formula": "KMnCuAs2", "space_group": "I-4m2", "property": "band gap", "method": {"name": "HSE06, without phonons or spin–orbit coupling", "program": "dft", "known_error": "In our tests HSE06 and r²SCAN disagreed on which magnets are half-metals, as on Co₂MnSi and Co₂FeSi, and we have no test of one spin's gap against measurement."}, "notes": ["The run keeps the crystal's symmetry, so it could miss a gap that needs orbitals or charges to order.", "HSE06 exaggerates a metal's splitting of the spins, and can make a half-metal of one that really has no such gap, or no moments.", "The remaining notes are on the crystal's structure and ground state.", "r²SCAN can give a metal moments that are too large, or that the real one lacks, and can choose the wrong order."], "values": {"band_gap_eV": 0.0, "gap_of_one_spin_eV": 1.83}, "structure": {"cell": {"a": 4.084, "c": 13.206}, "sites": [["K", "2a", 0, 0, 0], ["Mn", "2c", 0, 0.5, 0.25], ["Cu", "2d", 0, 0.5, 0.75], ["As", "4e", 0, 0, 0.351]], "relaxed_in": "r²SCAN", "starting_structure": "a calculated one from the Alexandria database"}, "ground_state": {"method": "r²SCAN", "program": "dft", "energy_above_hull_meV_per_atom": 8, "band_gap_eV": 0.0, "magnetic_order": "ferromagnetic"}, "notes_on_the_results": {"notes": ["It is a half-metal in HSE06: the minority spin has a gap of 1.83 eV, with the Fermi level about 0.4 eV above the gap's lower edge.", "In r²SCAN it is a half-metal too."]}, "run_times": {"this_property": ["HSE06 single point with band energies (5 atoms, 147 k-points, bands at 6 k-points, spin-polarised): 57 s on 16 vCPUs (Intel Xeon).", "HSE06 single point (5 atoms, 147 k-points, spin-polarised): 31 s on 16 vCPUs (Intel Xeon).", "Together these used 23 vCPU-minutes."]}}